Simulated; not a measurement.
{"formula": "Na3CaB5O10", "space_group": "P-1", "property": "orbital make-up of the electronic states", "method": {"name": "r²SCAN, with Löwdin's projections of the states", "program": "our DFT code", "known_error": "In our tests on 61 crystals, our DFT code and VASP agreed within 0.05 eV on a centre and 1 point on a share nine times in ten, but another choice of orbitals often changes a share by 10 to 60% of itself, and typically moves a centre by 0.1 eV, or by 0.3 for an early metal's d and 0.7 for a metal's p."}, "notes": ["Our DFT code projects the states on free atoms' orbitals, made orthogonal by Löwdin's method, and our own script averages over energy, so counts and shares are approximate.", "A shell's centre is the mean energy of the middle 80% of its filled states, over all its element's atoms, and its marks are the means around their 10% and 90% points. Its count includes its share of the bonds, so a formally empty shell has one too.", "What a shell has below the lowest energy that is counted, as in the 2s bands of N, O and F, is left out, so its count can be short.", "Energies are from the valence-band top, and states are counted down to −12 eV. A shell may have gaps between its marks, so its centre is a mean and needn't be a level. Weight in a distant band can pull a mark far out, and the centre too.", "The shares of the highest filled and the lowest empty state are means over any states that are degenerate with them. Those within 0.3 eV can differ, since a flatter band nearby can outweigh that state.", "The empty d shell of Ca is projected on for the shares, and not for the counts.", "The d shell of Ca is wide enough to take in part of the neighbours' states, so its weight in the filled states can be too high.", "The remaining notes are on the crystal's structure and ground state.", "The gap in r²SCAN is typically 20 to 30% too narrow, by our tests."], "caution": "Some of these results are doubtful; see the notes after them.", "values": {"filled_shells": {"B 2p": {"electrons_per_atom": 1.1, "centre_eV": -4.93, "lower_mark_eV": -7.4, "upper_mark_eV": -2.1}, "O 2p": {"electrons_per_atom": 5.0, "centre_eV": -2.86, "lower_mark_eV": -7.0, "upper_mark_eV": -0.6}}, "shares_within_0.3_eV_of_the_valence_band_top_percent": {"O 2p": 96, "B 2p": 1, "the rest": 3}, "shares_within_0.3_eV_of_the_conduction_band_bottom_percent": {"O 2p": 2, "B 2p": 1, "Ca 3d": 1, "the rest": 96}, "shares_of_the_highest_filled_state_percent": {"O 2p": 96, "B 2p": 1, "the rest": 2}, "shares_of_the_lowest_empty_state_percent": {"B 2p": 1, "O 2p": 1, "Ca 3d": 1, "the rest": 98}}, "structure": {"cell": {"a": 7.297, "b": 7.541, "c": 9.712, "alpha": 69.72, "beta": 80.8, "gamma": 61.25}, "sites": [["Na", "2i", 0.0283, 0.2349, 0.2498], ["Na", "2i", 0.2887, 0.7216, 0.4496], ["Na", "2i", 0.4518, 0.7069, 0.8261], ["Ca", "2i", 0.0384, 0.749, 0.1165], ["B", "2i", 0.2165, 0.0579, 0.6003], ["B", "2i", 0.2648, 0.3677, 0.4395], ["B", "2i", 0.3161, 0.3887, 0.913], ["B", "2i", 0.3465, 0.8947, 0.1288], ["B", "2i", 0.3473, 0.2354, 0.7102], ["O", "2i", 0.1419, 0.0069, 0.0994], ["O", "2i", 0.2013, 0.2108, 0.4616], ["O", "2i", 0.1995, 0.8853, 0.6189], ["O", "2i", 0.2176, 0.5439, 0.9721], ["O", "2i", 0.2255, 0.3697, 0.8068], ["O", "2i", 0.2511, 0.0997, 0.7217], ["O", "2i", 0.259, 0.505, 0.3075], ["O", "2i", 0.3388, 0.3742, 0.5602], ["O", "2i", 0.4322, 0.8969, 0.244], ["O", "2i", 0.4756, 0.7599, 0.0467]], "relaxed_in": "r²SCAN", "starting_structure": "a calculated one from the Materials Project"}, "ground_state": {"method": "r²SCAN", "program": "our DFT code", "energy_above_hull_meV_per_atom": 3, "magnetic_order": "none"}, "notes_on_the_results": {"notes": ["The rest of the states lies in shells that aren't named, such as most elements' outer s, or in no orbital, as between the atoms. At the conduction-band bottom it is so large that the named shells are a poor description. Most metals' empty p shells aren't projected on, so their neighbours' counts and shares take in part of that weight."]}, "run_times": {"this_property": ["Our DFT code, r²SCAN single point with density of states, 2 runs (38 atoms, 48 k-points, 486-point k-mesh for the density of states): 1.8 to 1.9 min each on 16 vCPUs (AMD EPYC).", "Of these, the runs added for the analysis of the shells (methods run: r²SCAN) used 30 vCPU-minutes.", "Of these, the runs added for the analysis of the band edges (methods run: r²SCAN) used 28 vCPU-minutes.", "A calculation may also rest on runs that weren't added for it."]}}